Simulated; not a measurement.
{"formula": "BeP2O6", "space_group": "C222_1", "property": "Bader charges", "method": {"name": "r²SCAN, with Bader's analysis of the density", "program": "our DFT code", "known_error": "In our tests on over 100 crystals, our DFT code's and VASP's mean charges of an element differed by 0.01 e in the median, and by about 0.3 e at most, in perchlorates, where our DFT code's match a calculation with all the electrons."}, "notes": ["A Bader charge is not an oxidation state: in a salt it's usually smaller, and in an alloy it also counts how the atoms share the space.", "Our own script averages the atoms' charges, and gives any maximum of the density on a bond between two like atoms of a non-metal or metalloid to those atoms.", "The remaining notes are on the crystal's structure and ground state.", "A real form can lie above another if it is made at high pressure or temperature. DFT can also misrank two forms, as r²SCAN puts rutile above anatase, and hcp Co above bcc.", "The gap in r²SCAN is typically 20 to 30% too narrow, by our tests."], "structure": {"cell": {"a": 10.16, "b": 9.907, "c": 9.063}, "sites": [["Be", "8c", 0.0948, 0.2391, 0.0432], ["P", "4a", 0.9123, 0, 0], ["P", "4b", 0, 0.4446, 0.25], ["P", "8c", 0.2332, 0.3778, 0.7899], ["O", "8c", 0.015, 0.1295, 0.5085], ["O", "8c", 0.0242, 0.3713, 0.1098], ["O", "8c", 0.1173, 0.4559, 0.7112], ["O", "8c", 0.1834, 0.2829, 0.9034], ["O", "8c", 0.1867, 0.0002, 0.3632], ["O", "8c", 0.1856, 0.1795, 0.1706]], "relaxed_in": "r²SCAN", "starting_structure": "a measured one from the Crystallography Open Database"}, "values": {"mean_charges_e": {"Be": 1.79, "P": 3.92, "O": -1.6}, "mean_basin_volumes_Å3": {"Be": 1.3, "P": 2.8, "O": 17.1}}, "ground_state": {"method": "r²SCAN", "program": "our DFT code", "energy_above_hull_meV_per_atom": 11, "magnetic_order": "none"}, "notes_on_the_results": {"notes": ["The basins leave out 4% of the cell, where the density is under 0.001 electrons per bohr³.", "The remaining notes are on the crystal's structure and ground state.", "The crystal lies 11 meV per atom above another structure of this formula, a measured one (COD 1007017) in space group P2_1/c."]}, "run_times": {"this_property": ["Our DFT code, r²SCAN single point with Bader charges (36 atoms, 96 k-points): 31 s on 16 vCPUs (AMD EPYC)."]}}